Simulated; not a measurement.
{"series": "H in the O vacancy → the vacancy + H on a nearby anion, in a cell of charge +1, at the vacancy that O221 leaves in a stack of amorphous HfO₂ on amorphous InGa₃Zn₂O₈, and in stacks made from the same glass, by the channel's share of In among In and Ga", "what_changes": "the channel's share of In among In and Ga, and with it the glass's own bonds and built-in field, as it rearranged when its cations were replaced. So a change between members is partly an accident of this small cell, and needn't have the sign of the mean over a film", "about": "These values are gathered from the members' own records, and the series may have further members that aren't given here. A pair of members is compared in the methods that have both. The methods disagree on it if two put it in opposite orders, each by more than any stated margin, and it's otherwise too close to tell if one is within that margin. Signs are counted likewise. A percentage is null where the mean size is within the margin. Agreement between methods doesn't show that they're right.", "quantities": [{"quantity": "the barrier from the start, in eV", "methods_and_checks": ["Plane-wave PAW DFT, with waves that fade out about a cutoff of 510 eV and end at 561, the one k-point (¼, ¼, ¼) and 0.01 eV of Gaussian smearing. A learned potential proposed each route, and r²SCAN and HSE06 each relaxed its ends and its elastic band, unless a member's note says otherwise. The other hybrids are single points on HSE06's path, and the other functionals on r²SCAN's. Each member has its own lowest route, so the partner atoms can differ, as well as what the series changes. A route has a start and an end. Each is this route's own local minimum, with the reactants or the products side by side, and their lowest form can lie well under it. Against 10 measured activation energies of H₂'s reaction with dangling bonds and of the H's loss, with zero-point terms, HSE06 was 0.35 eV off on average (16% of their size). That missed our marks, but beat predicting no change between like cases. The others' mean misses were: HISS 0.36 eV (17%), r²SCAN 0.39 eV (18%). At the Si and Ge of a channel, its barriers counted from H₂ in the gas were on average 0.33 eV too low (21%), and its energies to free an H atom 0.48 eV too high (18%). Some of the measured barriers count from H₂ dissolved in the oxide, which could move that first error by 0.1 eV (6%) either way. Those are all in Si, SiGe, SiC or SiO₂, and no other material's, passivant's or step's energy was checked."], "members": [{"member": "25%: a vacancy of O, with amorphous InGa₃Zn₂O₈", "note": "In HSE06 and r²SCAN an atom over 5 Å away moves by over 0.4 Å between the ends, so the energies may include a change in the stack itself.", "HSE06": 2.62, "HISS": 2.83, "r²SCAN": 2.57}, {"member": "75%: a vacancy of O, with amorphous In₃GaZn₂O₈", "note": "In HSE06 and r²SCAN an atom over 5 Å away moves by over 0.4 Å between the ends, so the energies may include a change in the stack itself. The two paths differ in whether In5–O195, In9–O218 and In27–O240 change, so some of the functionals' spread may come from that.", "HSE06": 2.64, "HISS": 2.86, "r²SCAN": 2.63}], "agreement": {"margin": 0.05, "all methods": {"on_each_member's_sign": {"agree": 2, "disagree": 0}, "on_each_pair's_order": {"agree": 0, "disagree": 0, "too_close_to_tell": 1}}, "HISS against HSE06": {"on_each_member's_sign": {"agree": 2, "disagree": 0}, "on_each_pair's_order": {"agree": 0, "disagree": 0, "too_close_to_tell": 1}, "mean_difference": 0.215, "mean_absolute_difference_as_percent_of_the_mean_size": 8.2, "mean_absolute_difference_in_changes_between_members_as_percent_of_their_mean_size": null}, "r²SCAN against HSE06": {"on_each_member's_sign": {"agree": 2, "disagree": 0}, "on_each_pair's_order": {"agree": 0, "disagree": 0, "too_close_to_tell": 1}, "mean_difference": -0.03, "mean_absolute_difference_as_percent_of_the_mean_size": 1.1, "mean_absolute_difference_in_changes_between_members_as_percent_of_their_mean_size": null}}}]}